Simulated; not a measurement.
{"formula": "MnFeZnN", "space_group": "R3m", "property": "optical response and colour of a metal", "method": {"name": "r²SCAN", "program": "dft", "known_error": "In our tests on 21 metals, its reflectance near 633 nm missed the measured one by 4 percentage points in the median, but by 19 to 28 in copper, TiN and AuAl₂, and in an earlier test by 38 in VN."}, "notes": ["The spectrum is that of independent particles, without local fields or spin–orbit coupling. The free electrons' damping isn't calculated, but taken as 0.1 eV. The transitions between bands are smeared by 0.1 eV, and their lifetimes, which would smooth peaks and dips, are left out.", "A reflectance is a flat surface's at normal incidence, and the colour is that of its mirror reflection in daylight. They and ε are means over polarisations. The film is free-standing and has that mean ε, and the sunlight is AM1.5G. The sphere is far smaller than the wavelength, and a value for a range is a mean over photon energy.", "These are the figures of the magnetic order that is given, and can change much with that order. The plasma energy and colour can be far off if the moments are false. Its magnetic order, with its orbitals, has less symmetry than the structure, and so adds to any difference between polarisations. Domains, or warmth, would average that part out.", "The lowest plasmon is taken as the first energy at which ε₁ rises through zero with an ε₂ under 2, or under 5 if that zero is sharp. The strongest peak of energy loss can lie far higher. Over 8 eV ε₁ often grazes zero, so the plasmon can be many eV wide, and another zero could have counted. Its energy hasn't been tested against measurement.", "The remaining notes are on the crystal's structure and ground state.", "r²SCAN can give a metal moments that are too large, or that the real one lacks, and can choose the wrong order.", "r²SCAN puts the magnetic metals Cr, Fe and Co too low in energy beside many of their compounds, so this crystal's energy above the hull may be too high."], "caution": "The crystal's structure or ground state is in some doubt; see the notes after the results.", "values": {"unscreened_plasma_energy_of_free_electrons_eV": 2.81, "polarisation_of_plasmon_and_onset": "across c", "lowest_plasmon_eV": 12.23, "interband_onset_eV": null, "reflectance_percent": {"450 nm": 47, "550 nm": 50, "633 nm": 53, "650 nm": 54}, "permittivity_at_633_nm": {"ε1": -0.3, "ε2": 18}, "interband_ε2": {"0.5 eV": 48, "0.75 eV": 55, "1 eV": 35, "1.25 eV": 29, "1.5 eV": 28, "2 eV": 18, "3 eV": 13, "5 eV": 7.6}, "plasmonic_quality_−ε1/ε2_at_633_nm": 0.02, "colour_CIELAB": {"L*": 76, "a*": 1, "b*": 3, "C*": 4}, "sunlight_absorbed_by_an_opaque_piece_percent": 44, "daylight_through_a_10_nm_film_percent": 27, "width_of_hyperbolic_range_eV": null, "absorption_of_a_small_sphere_in_water_um2_per_um3": {"400 to 700 nm": 16, "700 to 1350 nm": 5.1}, "mean_interband_ε2_from_800_to_2500_nm": 39}, "structure": {"cell": {"a": 2.842, "c": 19.719}, "sites": [["Mn", "3a", 0, 0, 0], ["Fe", "3a", 0, 0, 0.217], ["Zn", "3a", 0, 0, 0.4428], ["N", "3a", 0, 0, 0.6079]], "relaxed_in": "r²SCAN", "starting_structure": "a calculated one from the Alexandria database"}, "ground_state": {"method": "r²SCAN", "program": "dft", "energy_above_hull_meV_per_atom": 144, "magnetic_order": "antiferromagnetic"}, "notes_on_the_results": {"notes": ["The free electrons' plasma energy is 2.81 eV (2.9 across c and 2.6 along c). The plasmon is given for light polarised across c, where the crystal conducts best. That polarisation's ε₁ first rises through zero at 0.37 eV, but with an ε₂ of 62 that is too damped to count as a plasmon. The lowest zero that is sharp, or has little loss, is the plasmon at 12.23 eV.", "Up to 8 eV, the mean ε₂ of the transitions between bands has a local peak of 57 at 0.7 eV. For light polarised across c, the ε₂ of the transitions between bands is already over 1 at 0.3 eV, the lowest energy that is looked at, so no onset is given. A clear window, in which it stays under 1 just above the plasmon, is looked for only where the plasmon lies under 5 eV.", "At 633 nm, by axis, ε is −1.9 + 19i across c and 2.9 + 18i along c. Depending on the polarisation, the reflectance runs from 48 to 57%, a contrast of 9 points.", "The absorption of a small sphere of it in water has no strong, clear peak between 0.5 and 5 eV, but rises to 66 μm² per μm³ by 5 eV. The sphere's plasmon needs ε₁ near −3.5 and a small ε₂.", "From 1.38 eV to 4.12 eV, ε₁ is negative for one polarisation and positive for another, and that is the widest of several such stretches. But to count as hyperbolic it has to be larger in size than ε₂ in both, and no such range is 0.05 eV wide. Within that stretch it comes nearest at 2.00 eV, where ε is −1.6 + 18i across c and 2.9 + 18i along c.", "The order of its spins splits polarisations that the structure makes alike, so its contrast between polarisations and any hyperbolic range may owe something to that order, and aren't given as values.", "The remaining notes are on the crystal's structure and ground state.", "In its magnetic order, a distortion strains the crystal by up to 2.1% and shifts atoms by up to 0.06 Å, which is averaged out in the structure that is given."]}, "run_times": {"this_property": ["r²SCAN single point with independent-particle optics (8 atoms, 968 k-points, 484-point k-mesh for the optics, 100 bands, k·p interpolation between the k-points, spin-polarised): 47 s on 16 vCPUs (AMD EPYC)."]}}